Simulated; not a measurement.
{"formula": "Na3Cd3OsO8", "space_group": "R-3m", "property": "Mössbauer parameters", "of": {"nucleus": "189Os"}, "method": {"name": "r²SCAN", "program": "dft", "known_error": "These runs use the DFT code's usual PAW data, as the ground state did."}, "notes": ["The parameters are for atoms at rest. Velocities are for the γ ray of 36.2 keV. The coupling is eQVzz, for the ground level's tabulated quadrupole moment Q of +860 mb (Stone, IAEA, INDC(NDS)-0833, 2021).", "The hyperfine field rests on the calculated magnetic order, leaves out its orbital and dipolar parts, which can be as large, and isn't given as a value. It has hardly been tested at this nucleus, and may be several times off.", "The isomer shift is against a source of ¹⁸⁹Ir, from the density at the nucleus by a straight line that is fitted to the measured shifts of 5 sites. So few sites, none of them in an alloy, make the known error itself unsure, and three of them are complex ions, which we calculated in salts of our own choice. We haven't compared this nucleus's calculated couplings with measured ones.", "Spin–orbit coupling is left out, which can move the gradients at and beside Os. In our tests it moved some heavy elements' by next to nothing, and Bi's in Bi₂Se₃ by over half.", "The gradients are those of the magnetic state, whose order, uneven filling of the orbitals or slight distortion can give a site a gradient or an asymmetry that the structure's symmetry forbids.", "The gradient at Os depends on how its open d shell is filled, which spin–orbit coupling, left out here, can change. In our tests on four salts of Fe with nearly degenerate d orbitals, the splittings were mostly 1.6 to 3 times too large.", "The remaining notes are on the crystal's structure and ground state.", "Without a U, r²SCAN can turn an insulating oxide or halide with moments into a metal.", "The magnetic orders were compared without spin–orbit coupling, which is strong on Os, and can change which is lowest.", "r²SCAN can give a metal moments that are too large, or that the real one lacks, and can choose the wrong order."], "caution": "The crystal's structure or ground state is in some doubt; see the notes after the results.", "values": {"sites": {"Os": {"isomer_shift_mm_per_s": -1.69, "quadrupole_coupling_mm_per_s": 10.54, "Vzz_1e21_V_per_m2": 14.8, "asymmetry": 0, "Vzz_axis": "along c", "contact_hyperfine_field_T": null}}}, "structure": {"cell": {"a": 6.657, "c": 15.99}, "sites": [["Na", "9d", 0.5, 0, 0.5], ["Cd", "9e", 0.5, 0, 0], ["Os", "3a", 0, 0, 0], ["O", "6c", 0, 0, 0.2664], ["O", "18h", 0.1347, 0.8653, 0.0682]], "relaxed_in": "r²SCAN", "starting_structure": "a calculated one from the Alexandria database"}, "ground_state": {"method": "r²SCAN", "program": "dft", "energy_above_hull_meV_per_atom": 44, "magnetic_order": "ferromagnetic"}, "notes_on_the_results": {"notes": ["At Os the calculation gives a contact hyperfine field of −42.6 T, counted as positive along the crystal's net spin moment.", "By Löwdin's projections in the DFT code, Os's d orbitals hold 5.51 electrons, and dxy + dx²−y² − (dxz + dyz)/2 − dz² is +0.13, with z along the axis of Vzz. These counts move charge from anions to cations, so they compare only between sites with like neighbours, and to about 0.03 electron. A positive imbalance makes Vzz more positive, but uneven p orbitals, which aren't counted, often outweigh it.", "The remaining notes are on the crystal's structure and ground state.", "The Os ions lie on a symmetry axis and, by a rough count from the net moment, may have their d level partly filled. Uniform strains that split it led to no clearly lower state, but no run started from a Jahn–Teller distortion that alternates from ion to ion. So r²SCAN could have missed a gap that needs such a distortion, or an order of the orbitals or charges.", "The ground state's Fermi level lies about 0.3 eV above a gap of about 0.9 eV, with 1 electron between them for every 15 atoms."]}, "run_times": {"this_property": ["r²SCAN single point with electric field gradients (15 atoms, 1,024 k-points, spin-polarised): 36 s on 16 vCPUs (Intel Xeon).", "r²SCAN single point with electric field gradients on a coarser k-mesh as a check (15 atoms, 448 k-points, spin-polarised): 55 s on 4 vCPUs (Intel Xeon).", "r²SCAN single point (15 atoms, 8×8×8 k-mesh, spin-polarised): 54 s on 16 vCPUs (Intel Xeon).", "Together these used 28 vCPU-minutes."]}}